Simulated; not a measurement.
{"formula": "Pb6Bi2Po2S7", "space_group": "R-3m", "property": "electric field gradients and quadrupole couplings", "method": {"name": "r²SCAN+rVV10", "program": "dft", "known_error": "In our tests on 74 crystals, 83 quadrupole couplings of various elements lay typically 10% from the measured ones, and within 25% four times in five, though small ones can be far off."}, "notes": ["The gradients are for atoms at rest. Vzz is the tensor's principal value of largest size. A coupling is the size of eQVzz/h, for the isotope's tabulated quadrupole moment Q (Stone, IAEA, INDC(NDS)-0833, 2021, and for Bi arXiv:2503.19488). A site's number counts its element's sites in the structure's order. The gradients are calculated with harder PAW data than usual, which can change the gradients at elements other than Bi by about a tenth.", "Spin–orbit coupling is left out, which can move the gradients at and beside Pb, Bi and Po. In our tests it moved some heavy elements' by next to nothing, and Bi's in Bi₂Se₃ by over half.", "The remaining notes are on the crystal's structure and ground state.", "Nearly all the compounds of Po from which the hull is built are copies of like elements' compounds, so a missing competing phase is likelier than usual.", "Without spin–orbit coupling, the gap in r²SCAN+rVV10 of a compound of Pb, Bi or Po can be far wider than the real one, as it is in PbTe and Bi₂Te₃.", "With spin–orbit coupling a gap in r²SCAN+rVV10 is usually too narrow, so it needn't be nearer the real one than the gap without."], "values": {"sites": {"Pb1": {"Vzz_1e21_V_per_m2": 0.48, "asymmetry": 0.0}, "Pb2": {"Vzz_1e21_V_per_m2": 0.69, "asymmetry": 0.0}, "Pb3": {"Vzz_1e21_V_per_m2": 0.49, "asymmetry": 0.0}, "Bi": {"Vzz_1e21_V_per_m2": 0.98, "asymmetry": 0.0, "Vzz_axis": "along c", "isotope": "209Bi", "quadrupole_coupling_size_MHz": 10.0, "highest_NQR_line_MHz": 1.67}, "Po": {"Vzz_1e21_V_per_m2": 15.6, "asymmetry": 0.0}, "S1": {"Vzz_1e21_V_per_m2": -0.38, "asymmetry": 0.0, "isotope": "33S", "quadrupole_coupling_size_MHz": 0.639, "highest_NQR_line_MHz": 0.32}, "S2": {"Vzz_1e21_V_per_m2": -0.044, "asymmetry": 0.0, "isotope": "33S", "quadrupole_coupling_size_MHz": 0.074, "highest_NQR_line_MHz": 0.037}, "S3": {"Vzz_1e21_V_per_m2": -0.38, "asymmetry": 0.0, "isotope": "33S", "quadrupole_coupling_size_MHz": 0.64, "highest_NQR_line_MHz": 0.32}, "S4": {"Vzz_1e21_V_per_m2": -0.41, "asymmetry": 0.0, "isotope": "33S", "quadrupole_coupling_size_MHz": 0.688, "highest_NQR_line_MHz": 0.344}}}, "structure": {"cell": {"a": 4.241, "c": 92.279}, "sites": [["Pb", "6c", 0, 0, 0.0552], ["Pb", "6c", 0, 0, 0.2414], ["Pb", "6c", 0, 0, 0.3517], ["Bi", "6c", 0, 0, 0.4624], ["Po", "6c", 0, 0, 0.1837], ["S", "3a", 0, 0, 0], ["S", "6c", 0, 0, 0.1102], ["S", "6c", 0, 0, 0.2965], ["S", "6c", 0, 0, 0.4069]], "relaxed_in": "r²SCAN+rVV10", "starting_structure": "a guess, made by putting other elements into another crystal's structure, with its cell estimated from like compounds, by learned potentials and a fit to DFT's volumes"}, "ground_state": {"method": "r²SCAN+rVV10", "program": "dft", "energy_above_hull_meV_per_atom": 2, "magnetic_order": "none"}, "notes_on_the_results": {"notes": ["By Löwdin's projections, Bi's p orbital along the axis of Vzz holds 0.84 electrons, and the two across it 0.85 each on average. These counts move charge from anions to cations, so they compare only between sites with like neighbours, and to about 0.03 electron. In our tests an imbalance of under 0.2 electron followed the gradient poorly."]}, "run_times": {"this_property": ["r²SCAN+rVV10 single point with electric field gradients (17 atoms, 100 k-points, 800 eV cutoff): 57 s on 16 vCPUs (Intel Xeon).", "r²SCAN+rVV10 single point (17 atoms, 100 k-points): 24 s on 16 vCPUs (Intel Xeon).", "Together these used 22 vCPU-minutes."]}}